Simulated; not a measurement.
{"formula": "NbPd9Zn2", "space_group": "P4/mmm", "property": "optical response and colour of a metal", "method": {"name": "r²SCAN", "program": "dft", "known_error": "In our tests on 21 metals, its reflectance near 633 nm missed the measured one by 4 percentage points in the median, but by 19 to 28 in copper, TiN and AuAl₂, and in an earlier test by 38 in VN."}, "notes": ["The spectrum is that of independent particles, without local fields or spin–orbit coupling. The free electrons' damping isn't calculated, but taken as 0.1 eV. The transitions between bands are smeared by 0.1 eV, and their lifetimes, which would smooth peaks and dips, are left out.", "A reflectance is a flat surface's at normal incidence, and the colour is that of its mirror reflection in daylight. They and ε are means over polarisations. The film is free-standing and has that mean ε, and the sunlight is AM1.5G. The sphere is far smaller than the wavelength, and a value for a range is a mean over photon energy.", "The lowest plasmon is taken as the first energy at which ε₁ rises through zero with an ε₂ under 2, or under 5 if that zero is sharp."], "structure": {"cell": {"a": 3.912, "c": 11.61}, "sites": [["Nb", "1a", 0, 0, 0], ["Pd", "1c", 0.5, 0.5, 0], ["Pd", "2e", 0, 0.5, 0.5], ["Pd", "2h", 0.5, 0.5, 0.3318], ["Pd", "4i", 0, 0.5, 0.1657], ["Zn", "2g", 0, 0, 0.3407]], "relaxed_in": "r²SCAN", "starting_structure": "a calculated one from the Alexandria database"}, "values": {"unscreened_plasma_energy_of_free_electrons_eV": 3.8, "least_unscreened_plasma_energy_over_polarisations_eV": 2.72, "polarisation_of_plasmon_and_onset": "across c", "lowest_plasmon_eV": null, "interband_onset_eV": null, "reflectance_percent": {"450 nm": 59, "550 nm": 68, "633 nm": 66, "650 nm": 66}, "permittivity_at_633_nm": {"ε1": -5.7, "ε2": 38}, "interband_ε2": {"0.5 eV": 63, "0.75 eV": 45, "1 eV": 36, "1.25 eV": 31, "1.5 eV": 37, "2 eV": 36, "3 eV": 16, "5 eV": 6.0}, "plasmonic_quality_−ε1/ε2_at_633_nm": 0.15, "colour_CIELAB": {"L*": 85, "a*": -3, "b*": 6, "C*": 7}, "sunlight_absorbed_by_an_opaque_piece_percent": 37, "daylight_through_a_10_nm_film_percent": 14, "width_of_hyperbolic_range_eV": 0.0, "absorption_of_a_small_sphere_in_water_um2_per_um3": {"400 to 700 nm": 12, "700 to 1350 nm": 3.6}, "mean_interband_ε2_from_800_to_2500_nm": 40}, "ground_state": {"method": "r²SCAN", "program": "dft", "energy_above_hull_meV_per_atom": 36, "magnetic_order": "none"}, "notes_on_the_results": {"notes": ["The free electrons' plasma energy is 3.80 eV (4.2 across c and 2.7 along c). The plasmon is given for light polarised across c, where the crystal conducts best. That polarisation's ε₁ first rises through zero at 0.95 eV, but with an ε₂ of 36 that is too damped to count as a plasmon. That polarisation has no plasmon up to 24 eV.", "Up to 8 eV, the mean ε₂ of the transitions between bands has a local peak of 42 at 1.8 eV. For light polarised across c, the ε₂ of the transitions between bands is already over 1 at 0.3 eV, the lowest energy that is looked at, so no onset is given.", "The absorption of a small sphere of it in water has no strong, clear peak between 0.5 and 5 eV, but rises to 89 μm² per μm³ by 5 eV. The sphere's plasmon needs ε₁ near −3.5 and a small ε₂.", "From 0.37 eV to 0.67 eV, ε₁ is negative for one polarisation and positive for another, and that is the widest of several such stretches. But to count as hyperbolic it has to be larger in size than ε₂ in both, and no such range is 0.05 eV wide. Within that stretch it comes nearest at 0.52 eV, where ε is −39 + 68i across c and 14 + 79i along c."]}, "run_times": {"this_property": ["r²SCAN single point with independent-particle optics (12 atoms, 324 k-points, 162-point k-mesh for the optics, 206 bands, k·p interpolation between the k-points): 4.3 min on 4 vCPUs (Intel Xeon)."]}}